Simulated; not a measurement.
{"material": "amorphous B₄₃N₂₉C₂₈ at 3.231 g/cm³", "nominal_atomic_percent": {"B": 43.0, "C": 28.0, "N": 29.0}, "how_its_cells_were_made": "Learned potentials (NEPs) cooled 6 melts of about 100 atoms (starting temperature 4800 to 5900 K) at 12 to 51 K/ps, at the stated density. Of several coolings of each, the amorphous one of lowest energy was annealed by the learned potential PET-MAD. The amorphous ones were 5 from NEP89. VASP, in r²SCAN+rVV10 without spin, then relaxed each glass's atoms at 0 K. Springs hindered gas molecules from forming while it was hot. The density is an input. So fast a quench leaves far more dangling bonds than a real film has, and the composition may really crystallise or unmix.", "remarks": ["Some of these results are doubtful; see the notes after them."], "cell": "Number 3 of 5. One cell's values scatter about the glass's.", "atoms_in_the_cell": {"B": 43, "C": 28, "N": 29}, "structure": {"method": "A learned potential's quench, last relaxed in r²SCAN+rVV10 by our DFT code.", "cubic_cell_side_angstrom": 8.529, "positions_angstrom": {"B": [[5.77, 1.26, 3.6], [8.28, 2.23, 6.87], [1.72, 5.78, 1.4], [3.27, 0.53, 3.45], [4.31, 4.43, 3.01], [5.5, 3.46, 5.02], [3.04, 7.34, 7.53], [3.85, 3.01, 0.94], [3.58, 1.47, 7.61], [7.98, 6.16, 2.38], [7.59, 0.37, 0.06], [0.62, 2.07, 0.41], [2.32, 3.76, 7.57], [7.02, 1.94, 2.5], [6.83, 5.62, 4.83], [5.69, 5.68, 2.48], [0.62, 7.31, 0.39], [0.53, 4.41, 5.84], [7.53, 7.96, 4.02], [3.64, 2.57, 3.4], [6.63, 4.46, 7.15], [3.26, 0.01, 5.78], [3.78, 7.17, 1.92], [6.27, 8.03, 2.04], [5.09, 7.34, 4.24], [1.44, 7.55, 2.85], [3.78, 5.38, 0.17], [4.69, 5.73, 6.32], [0.06, 0.91, 2.51], [4.47, 3.3, 7.21], [2.3, 0.57, 1.1], [1.38, 2.37, 2.9], [3.19, 6.56, 4.26], [7.02, 1.5, 5.27], [4.64, 1.14, 1.37], [1.83, 4.69, 3.72], [2.06, 2.05, 5.52], [0.62, 8.39, 5.26], [0.59, 6.17, 4.52], [6.69, 7.58, 6.21], [3.07, 4.49, 4.75], [8.01, 4.03, 3.53], [1.34, 0.38, 7.34]], "C": [[4.04, 0.12, 7.01], [8.37, 2.38, 3.43], [5.37, 7.27, 8.42], [7.91, 6.99, 8.18], [8.22, 2.33, 4.83], [0.64, 2.77, 5.78], [5.78, 4.19, 2.67], [4.4, 6.24, 3.15], [7.93, 6.65, 6.71], [8.07, 3.38, 0.01], [5.39, 2.48, 0.89], [7.11, 3.01, 7.46], [1.91, 3.8, 2.46], [1.08, 4.4, 1.37], [7.27, 4.11, 0.99], [0.73, 6.94, 5.91], [6.24, 0.84, 7.89], [6.5, 4.28, 4.04], [3.23, 5.69, 5.69], [0.2, 1.16, 7.79], [1.89, 4.95, 6.62], [5.51, 8.33, 7.33], [2.06, 6.41, 6.55], [0.96, 3.65, 0.09], [7.34, 0.57, 1.6], [6.66, 6.41, 0.32], [8.22, 4.63, 2.02], [5.83, 2.27, 7.96]], "N": [[3.38, 1.54, 0.56], [1.9, 8.06, 8.42], [1.85, 6.4, 3.69], [1.19, 1.47, 1.62], [2.7, 8.25, 2.31], [5.71, 1.91, 5.04], [1.85, 0.57, 5.94], [6.67, 6.59, 1.78], [6.46, 5.0, 0.09], [4.14, 3.64, 4.37], [7.63, 5.22, 6.26], [4.36, 6.38, 7.81], [3.34, 3.54, 2.23], [0.54, 4.67, 4.4], [6.36, 3.19, 1.74], [0.7, 6.87, 1.75], [0.46, 8.48, 3.61], [7.78, 6.51, 3.92], [3.65, 3.99, 8.35], [6.1, 8.26, 3.53], [4.92, 8.01, 1.19], [3.06, 6.06, 1.17], [3.69, 8.03, 4.53], [3.01, 2.58, 6.75], [5.28, 4.26, 6.42], [7.53, 0.11, 5.43], [4.43, 1.36, 2.9], [2.44, 1.82, 3.95], [5.72, 6.6, 5.43]]}}, "density": {"method": "It's an input.", "g_per_cm3": 3.23}, "pressure": {"method": "The static pressure at that density, in r²SCAN+rVV10 by our DFT code.", "known_error": "It was within 1.5 GPa of VASP's in 19 films. It depends on the quench, and isn't a prediction of a deposited film's stress.", "caution": "Some of these results are doubtful; see the notes after them.", "gpa": 16.7, "notes_on_the_results": {"caution": ["At this density the quenched network is strongly compressed, so the values below aren't those of a film that is free of stress."]}}, "thermal_conductivity": {"method": "Calculated by the harmonic theory of Allen and Feldman, in r²SCAN+rVV10 without spin, by our plane-wave PAW DFT code. That relaxed the cell's atoms again at its volume, to 0.003 eV/Å, and found its force constants by perturbation theory, at 500 eV and the k-point (¼, ¼, ¼). They were interpolated to 4×4×4 wavevectors, with the long-ranged forces of the Born charges. A mode's diffusivity sums its couplings to the others by the heat flux, and we gave that sum's delta function a Gaussian's standard deviation of 2.7 meV, which is four spacings of the lower half of the modes. The modes have Bose–Einstein statistics, and the structure is frozen at every temperature. Anharmonicity, the long free paths of sound waves, any electrons' heat and a film's interfaces are left out.", "known_error": "It failed its check, and can read far too low. For 17 films of silicon nitride, silicon and carbon at room temperature, it gave a median 0.7 of the measured value, and 0.4 to 1.0 for eight in ten. It told them apart no better than one constant does. Hydrogenated silicon came out at a third of the measured value, and a bulk diamond-like carbon at under a tenth. Three carbon films read 0.8 to 1.5 at room temperature, and 0.4 to 0.9 at 100 K.", "cautions": ["Some of these results are doubtful; see the notes after them."], "at_300_k_w_per_m_k": 2.39, "along_x_y_and_z_at_300_k_w_per_m_k": [2.55, 2.35, 2.29], "by_temperature_w_per_m_k": {"100 K": 0.508, "150 K": 1.01, "200 K": 1.52, "250 K": 1.99, "300 K": 2.39, "400 K": 2.99, "500 K": 3.37, "600 K": 3.63}, "notes_on_the_results": {"cautions": ["In this cell, halving or doubling the Gaussian changes the value at 300 K by 15%.", "In this cell, halving or doubling the Gaussian changes the value at 100 K by 46%."]}}, "dielectric_response": {"method": "Perturbation theory in r²SCAN+rVV10 by our DFT code, on a shifted 2×2×2 mesh, with the ions' part from the harmonic modes at Γ. One soft mode can dominate that part in a cell.", "known_error": "These weren't checked against measurements, and defect levels in a quenched cell's gap can inflate them. In 16 cells the electronic constant was a median 7% above that of a method in VASP, and the static one 11%.", "electronic_dielectric_constant": 7.89, "static_dielectric_constant": 21.5, "mean_born_charges_e": {"B": 1.8, "C": -0.61, "N": -2.08}}, "notes_on_the_results": {"remarks": ["1 of the 6 melts ended with crystallites or stacked layers, and is left out."]}, "run_times": ["r²SCAN+rVV10 relaxation, perturbation theory with a field and Allen–Feldman sums in our DFT code (100 atoms): 349 s on 16 vCPUs (AMD EPYC)."]}